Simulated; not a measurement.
{"formula": "SrBi(CO3)2", "space_group": "C2/c", "property": "vacancy", "of": {"defect": "C vacancy", "charge": 0}, "method": {"name": "r²SCAN supercell, relaxed in a fixed cell", "program": "dft", "known_error": "In 25 pure metals the vacancy's energy was 0.3 eV from the measured one on average and up to 1.1 eV off; no alloy or metallic compound was checked, and of magnetic compounds only two oxides, whose O vacancies were 0.3 and 0.9 eV too high."}, "notes": ["The values leave out spin–orbit coupling."], "caution": "The crystal's structure or ground state is in some doubt; see the notes after the results.", "values": {"formation_energy_with_its_atom_put_in_its_element_eV": null, "element_as": null, "change_of_net_moment_muB": null}, "structure": {"cell": {"a": 9.516, "b": 8.844, "c": 6.722, "beta": 107.8}, "sites": [["Sr", "4e", 0, 0.0764, 0.25], ["Bi", "4e", 0, 0.5336, 0.25], ["C", "8f", 0.2247, 0.1264, 0.6613], ["O", "8f", 0.1028, 0.1926, 0.6406], ["O", "8f", 0.1477, 0.3138, 0.2567], ["O", "8f", 0.221, -0.0127, 0.5952]], "relaxed_in": "r²SCAN", "starting_structure": "a calculated one from the Alexandria database"}, "ground_state": {"method": "r²SCAN", "program": "dft", "energy_above_hull_meV_per_atom": 87, "magnetic_order": "none"}, "notes_on_the_results": {"notes": ["Its energy isn't settled. Of the 40 atoms over 5.0 Å away, it moves 11 by more than the 0.5 Å that is allowed. The largest such move is O's 1.03 Å, so the supercell may be too small for it, or the crystal unstable. The crystal itself has a lower form, into which the defect lets it relax. With the atom put back, the supercell of 80 atoms relaxes to 5 meV per atom under the crystal, or 0.41 eV in all. There Bi has moved furthest, by 0.18 Å, and to within 0.1 Å the space group is P2_1/c. In a metal, so small a gain may come from the sampling of k-points. In a supercell of 80 atoms that repeats every 9.8 Å, the calculation gave 2.03 eV for the vacancy, against graphite (space group P6_3/mmc). The vacancy is set against the supercell relaxed without it, which lies 0.41 eV under the undistorted crystal. A lone vacancy's energy in this crystal may be very different, so nothing here counts as a value. A learned potential (PET-OMat) finds the crystal itself ready to distort, as DFT does, so DFT started from the undistorted crystal. Other minima weren't looked for, and one may be lower.", "The remaining notes are on the crystal's structure and ground state.", "The ground state's bands, in r²SCAN, touch or overlap only slightly, and that functional can close a real gap."]}, "run_times": {"this_property": ["The learned potential PET-OMat, relaxations of a supercell with a vacancy (79 atoms, 1 defect position): 3.0 min on 16 vCPUs (Intel Xeon).", "r²SCAN relaxation in a fixed cell, 2 runs (18 k-points): 2.6 min (80 atoms, 19 steps) and 4.8 min (79 atoms, 25 steps) on 16 vCPUs.", "r²SCAN single point, 3 runs: from 30 s (20 atoms, 600 k-points) to 4.2 min (80 atoms, 150 k-points) on 16 vCPUs, summing to 7.7 min.", "r²SCAN single point (20 atoms, 72 k-points): 11 s on 4 vCPUs (Intel Xeon).", "Together these used 4.8 vCPU-hours.", "Its runs, timed or not, include those on the perfect crystal, but not any shared ones behind its element's energy."]}}